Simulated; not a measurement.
{"formula": "BaSb2B2O7", "space_group": "R32", "property": "point defect", "of": {"defect": "K on Ba's site"}, "method": {"name": "DD-RSH-CAM supercell at one k-point, with the atoms held where r²SCAN left them after a search in PBEsol, and corrected for its size", "program": "VASP 6.6.1, with our DFT code for the band gap and the permittivities, and pydefect 0.10.1 for the correction", "known_error": "Four deep acceptors' levels were 0.4 to 1.2 eV deeper than measured."}, "notes": ["Charges from +1 to −1 were calculated, in a supercell of 72 atoms whose images lie 10.2 Å apart. There, at one mean-value k-point, away from Γ, VASP relaxed nine defect structures with PBEsol, and then, with r²SCAN, the best at each charge that the defect held. A relaxation stops, often at its first step in the second functional, once it is predicted to gain under 4 meV more in the first or 8 meV in the second, and that gain is counted. One that runs out of steps may have up to 50 meV left. The size correction (after Kumagai and Oba) uses a static permittivity of 12.1 to 14.1 by axis.", "VASP then ran DD-RSH-CAM on three of the defect's structures and on the perfect cell, with the atoms held. Those are the states that were stable in r²SCAN or might become so, and the hybrid hasn't tested any other charge. The valence-band top is the perfect cell's highest level, moved by r²SCAN's step from its k-point to the true top, and the gap of 4.5 eV is DD-RSH-CAM's by our DFT code. These values leave out spin–orbit coupling, which hardly changes the ground state's gap. DD-RSH-CAM's share of exact exchange falls from 100% at short range to 25% at long range, which is the inverse of the crystal's electronic permittivity, and is half way between at 0.4 Å.", "Only the nearest neighbours are listed, so longer bonds may be left out.", "In our tests on nine oxides of Zn, Cd or main-group metals, DD-RSH-CAM's gap was always wider than the measured one, by 0.7 eV on average. So this gap may be too wide, and levels may lie nearer one edge or both than is given.", "The remaining notes are on the crystal's structure and ground state.", "The gap in r²SCAN is typically 20 to 30% too narrow, by our tests."], "caution": "Some of these results are doubtful; see the notes after them.", "structure": {"cell": {"a": 5.102, "c": 22.035}, "sites": [["Ba", "3a", 0, 0, 0], ["Sb", "6c", 0, 0, 0.209], ["B", "6c", 0, 0, 0.4337], ["O", "3b", 0, 0, 0.5], ["O", "18f", 0.0282, 0.5672, 0.0749]], "relaxed_in": "r²SCAN", "starting_structure": "a calculated one, made by putting other elements into a structure from the Materials Project or the Crystallography Open Database and relaxing it with the learned potential PET-OMat"}, "values": {"host_band_gap_eV": 4.53, "stable_charges": [0, -1], "further_charges_may_be_stable": true, "transition_levels": [{"charges": "0/-1", "above_valence_band_eV": 0.61, "below_conduction_band_eV": 3.92}]}, "ground_state": {"method": "r²SCAN", "program": "our DFT code", "energy_above_hull_meV_per_atom": 8, "magnetic_order": "none"}, "notes_on_the_results": {"notes": ["As the Fermi level rises through the gap, the defect's charge goes from 0 to −1. (0/−1) lies 0.61 eV above the valence-band top and 3.92 eV below the conduction-band bottom. No positive state was found to be stable in the gap (but no starting structure put a second hole into the first one's distortion).", "Counting from the valence-band top, the study from r²SCAN's energies, in HSE06's gap of 3.6 eV, has (0/−1) at 0.52 eV. That puts (0/−1) 3.07 eV below HSE06's conduction-band bottom. That study's energy at a charge of 0 isn't plain r²SCAN's, whose self-interaction tends to spread a carrier. The trapped hole's energy is taken from its orbital, as calculated in the same structure without that carrier.", "At a charge of −1, it has 12 O at 2.84 to 3.33 Å, where Ba had 12 O at 2.82 to 3.27 Å. At a charge of 0, with one unpaired electron and 65% of the atoms' spin on one O, it has 11 O at 2.82 to 3.39 Å, where Ba had 12 O at 2.82 to 3.27 Å (of which 1 O is now 3.47 Å away).", "At a charge of +1, DD-RSH-CAM leaves a force of 2.1 eV/Å, net of any in the perfect cell, on an atom of a localised state that misses being stable by 0.33 eV, so that state might gain up to some tenths of an eV by relaxing. With self-interaction taken out, the study in r²SCAN traps a hole 0.52 eV from the valence-band top, at a charge of 0. Methods can differ by half an eV or more on such a carrier, even on one structure."]}, "run_times": {"this_property": ["Our DFT code, r²SCAN DFPT permittivity and Born charges with their ground state (12 atoms, 64 k-points, further k-points of its own for the field's response): 10 s on 16 vCPUs (AMD EPYC).", "Our DFT code, RPA@r²SCAN dielectric matrix at one q-point with its ground state (12 atoms, 4 k-points, 691 empty bands, 150 eV screening cutoff): 8 s on 16 vCPUs (Intel Xeon).", "Our DFT code, DD-RSH-CAM single point (12 atoms, 64 k-points): 21 s on 16 vCPUs (Intel Xeon).", "Our DFT code, DD-RSH-CAM's screened stand-in single point with band energies (12 atoms, 64 k-points, bands at 4 k-points): 66 s on 16 vCPUs (Intel Xeon).", "Our DFT code, r²SCAN single point (12 atoms, 64 k-points): 6 s on 4 vCPUs (AMD EPYC).", "Our DFT code, HSE06 single point with band energies (12 atoms, 64 k-points, bands at 4 k-points): 79 s on 16 vCPUs (Intel Xeon).", "Our DFT code, r²SCAN single point with band energies (12 atoms, 108 k-points, bands at 4 k-points): 10 s on 4 vCPUs (Intel Xeon).", "Our DFT code, r²SCAN DFPT Γ-point phonons, permittivity and Born charges with their ground state (12 atoms, 64 k-points, further k-points of its own for the field's response): 96 s on 4 vCPUs (Intel Xeon Platinum 8175M).", "Our DFT code, r²SCAN DFPT Γ-point phonons with their ground state (12 atoms, 196 k-points): 26 s on 16 vCPUs (Intel Xeon).", "pydefect, finite-size charge corrections, 20 runs: 2 to 3 s each on 4 vCPUs, summing to 50 s.", "Its runs, timed or not, include those on the perfect crystal, and the semilocal search for the defect's structures."]}}